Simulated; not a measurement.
{"formula": "Y2Ni3GaSi4", "space_group": "P-4m2", "property": "optical response and colour of a metal", "method": {"name": "r²SCAN", "program": "dft", "known_error": "In our tests on 21 metals, its reflectance near 633 nm missed the measured one by 4 percentage points in the median, but by 19 to 28 in copper, TiN and AuAl₂, and in an earlier test by 38 in VN."}, "notes": ["The spectrum is that of independent particles, without local fields or spin–orbit coupling. The free electrons' damping isn't calculated, but taken as 0.1 eV. The transitions between bands are smeared by 0.1 eV, and their lifetimes, which would smooth peaks and dips, are left out.", "A reflectance is a flat surface's at normal incidence, and the colour is that of its mirror reflection in daylight. They and ε are means over polarisations. The film is free-standing and has that mean ε, and the sunlight is AM1.5G. The sphere is far smaller than the wavelength, and a value for a range is a mean over photon energy. The dip is the lowest clear local minimum from 390 to 750 nm, and its place is only rough.", "The lowest plasmon is taken as the first energy at which ε₁ rises through zero with an ε₂ under 2, or under 5 if that zero is sharp. The strongest peak of energy loss can lie far higher. Over 8 eV ε₁ often grazes zero, so the plasmon can be many eV wide, and another zero could have counted. Its energy hasn't been tested against measurement."], "structure": {"cell": {"a": 3.936, "c": 9.81}, "sites": [["Y", "2g", 0, 0.5, 0.2598], ["Ni", "1a", 0, 0, 0], ["Ni", "2g", 0, 0.5, 0.6213], ["Ga", "1b", 0.5, 0.5, 0], ["Si", "1c", 0.5, 0.5, 0.5], ["Si", "1d", 0, 0, 0.5], ["Si", "2g", 0, 0.5, 0.8525]], "relaxed_in": "r²SCAN", "starting_structure": "a calculated one from the Alexandria database"}, "values": {"unscreened_plasma_energy_of_free_electrons_eV": 4.69, "least_unscreened_plasma_energy_over_polarisations_eV": 2.82, "polarisation_of_plasmon_and_onset": "across c", "lowest_plasmon_eV": 17.14, "interband_onset_eV": null, "reflectance_percent": {"450 nm": 47, "550 nm": 49, "633 nm": 46, "650 nm": 45}, "permittivity_at_633_nm": {"ε1": 6.7, "ε2": 16}, "dip_in_reflectance": {"wavelength_nm": 690, "reflectance_percent": 45}, "interband_ε2": {"0.5 eV": 42, "0.75 eV": 28, "1 eV": 18, "1.25 eV": 18, "1.5 eV": 14, "2 eV": 17, "3 eV": 14, "5 eV": 9.1}, "colour_CIELAB": {"L*": 75, "a*": -2, "b*": 1, "C*": 3}, "sunlight_absorbed_by_an_opaque_piece_percent": 46, "daylight_through_a_10_nm_film_percent": 25, "width_of_hyperbolic_range_eV": 0.0, "absorption_of_a_small_sphere_in_water_um2_per_um3": {"400 to 700 nm": 14, "700 to 1350 nm": 7.8}, "mean_interband_ε2_from_800_to_2500_nm": 22}, "ground_state": {"method": "r²SCAN", "program": "dft", "energy_above_hull_meV_per_atom": 8, "magnetic_order": "none"}, "notes_on_the_results": {"notes": ["The free electrons' plasma energy is 4.69 eV (5.4 across c and 2.8 along c). The plasmon is given for light polarised across c, where the crystal conducts best. That polarisation's ε₁ first rises through zero at 1.53 eV, but with an ε₂ of 13 that is too damped to count as a plasmon. The lowest zero that is sharp, or has little loss, is the plasmon at 17.14 eV.", "Up to 8 eV, the mean ε₂ of the transitions between bands has a local peak of 18 at 2.2 eV. For light polarised across c, the ε₂ of the transitions between bands is already over 1 at 0.3 eV, the lowest energy that is looked at, so no onset is given. A clear window, in which it stays under 1 just above the plasmon, is looked for only where the plasmon lies under 5 eV.", "At 633 nm, depending on the polarisation, it reflects 44% across c and 49% along c, a contrast of 5 points.", "The absorption of a small sphere of it in water has no strong, clear peak between 0.5 and 5 eV, but rises to 51 μm² per μm³ by 5 eV. The sphere's plasmon needs ε₁ near −3.5 and a small ε₂.", "From 3.41 eV to 4.58 eV, ε₁ is negative for one polarisation and positive for another, and that is the widest of several such stretches. But to count as hyperbolic it has to be larger in size than ε₂ in both, and no such range is 0.05 eV wide. Within that stretch it comes nearest at 3.90 eV, where ε is 1.3 + 12i across c and −1.3 + 12i along c."]}, "run_times": {"this_property": ["r²SCAN single point with independent-particle optics (10 atoms, 384 k-points, 192-point k-mesh for the optics, 126 bands, k·p interpolation between the k-points): 68 s on 4 vCPUs (AMD EPYC)."]}}